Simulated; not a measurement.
{"formula": "GaTaBr6", "space_group": "C2/m", "property": "band gap", "method": {"name": "HSE06, without phonons or spin–orbit coupling, but for the values that name the coupling", "program": "dft", "known_error": "We have no test on such crystals, and in our tests on other compounds of early transition metals HSE06 was usually wider than the measured gap, mostly an edge of absorption, by 0.4 to 1.0 eV."}, "notes": ["The change that spin–orbit coupling makes to the gap is from HSE06 made self-consistent with it.", "Coordinates of k are in the reciprocal axes of the conventional cell."], "values": {"band_gap_eV": 1.22, "gap_type": "indirect", "valence_top_at": "zone-boundary point k = (0.5, 0.5, 0)", "conduction_bottom_at": "zone-boundary point k = (0, 1, 0.5)", "least_direct_gap_eV": 1.28, "least_direct_gap_at": "zone-boundary point k = (0.5, 0.5, 0)", "band_gap_with_spin_orbit_eV": 1.17, "least_direct_gap_with_spin_orbit_eV": 1.22}, "structure": {"cell": {"a": 6.946, "b": 11.088, "c": 6.785, "beta": 107.55}, "sites": [["Ga", "2a", 0, 0, 0], ["Ta", "2d", 0, 0.5, 0.5], ["Br", "4i", 0.2623, 0, 0.7144], ["Br", "8j", 0.2108, 0.3392, 0.731]], "relaxed_in": "r²SCAN+rVV10", "starting_structure": "a calculated one from the Alexandria database"}, "ground_state": {"method": "r²SCAN+rVV10", "program": "dft", "energy_above_hull_meV_per_atom": 73, "band_gap_eV": 0.83, "band_gap_with_spin_orbit_eV": 0.8, "magnetic_order": "none"}, "run_times": {"this_property": ["HSE06 single point with band energies, 2 runs (8 atoms): 5 s (18 k-points, bands at 2 k-points) and 17 s (4×4×4 k-mesh, bands at 3 k-points) on 16 vCPUs.", "HSE06+SOC single point with band energies (8 atoms, 18 k-points, bands at 2 k-points): 19 s on 16 vCPUs (AMD EPYC).", "Together these used 11 vCPU-minutes."]}}